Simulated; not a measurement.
{"fragment": "CCHC", "formula": "C3H", "covered_by": "O*, 4 in the cell, or 3.9 a nm²", "face": "Ru(0001)", "about": "Part of a network of reactions for the thermal atomic layer deposition of Ru on itself. The slab was cut from the crystal at rev-vdW-DF2's lattice (a = 2.711, c = 4.276 Å), and is 6.4 Å thick, with its lowest 50% of atoms held. In rev-vdW-DF2's tests of this slab with Cl, CO and an adatom, a finer k-mesh than the energies' moved an energy of adsorption by up to 0.01 eV (0.5%), a wider cell (where the site was the same) by 0.01 eV (0.6%), and more held layers by 0.07 eV (3.3%), where the percentages are of those energies' mean size.", "method": "Plane-wave PAW DFT in our DFT code. rev-vdW-DF2 made the structures and vibrations, from starts that learned potentials proposed, and r²SCAN+rVV10, optB88-vdW and RPBE are single points on those structures. optB88-vdW is close kin to rev-vdW-DF2, so their agreement shows little. RPBE has no dispersion, so it binds large fragments too weakly, to the slab and to each other. A star marks what is adsorbed. Energies are electronic, with no zero-point energy unless they say so. PET-MAD ran with D3 dispersion. The slab is Ru64, with its lowest 32 atoms held, in a cell of 1.02 nm² by 22.5 Å, with a dipole correction. Its k-mesh is 2×2 shifted for structures and 3×3 shifted for energies, which are extrapolated from a Gaussian smearing of 0.2 eV. Each energy had a search for lower electronic states. rev-vdW-DF2's also tested for a magnet, and the other methods have spin only where it found one. In a bond or a structure the slab's atoms are marked (s) and the layer's (l), and z is from the slab's highest atom under the layer alone. Atoms count as bonded within 1.22 times the sum of their covalent radii plus 0.1 Å, and hollows of different stacking aren't told apart. Wavenumbers are with the slab held still, so by the reduced mass the stretch of a bond to one of its atoms is too low, by up to about half where that atom is much the lighter. The layer is held still too, so the stretch of a heavy atom's bond to one of its light atoms can be several times too low. The layer's copies are spectators, and whatever the equation names is added to them. Every structure has that same count, which stay whole on the slab but are arranged anew, and its energy is taken against the layer alone, as its own search arranged it, which needn't be the lowest way. What is added can squeeze the spectators into the rest of a small cell, which can cost more than on a wide face at this coverage. Only a metal atom that is added, bare or in a complex, may bond to spectators, and not if one of its ligands is their like. Any other bond to one counts as another species, and so as another step. Whether such a layer would form, or last at a process's temperature, isn't tested here.", "the_layer_alone_in_rev-vdW-DF2": {"copies_by_their_bonds": {"O to 3 Ru": 4}}, "known_errors": ["Against 9 binding energies of H, O and small molecules on Ru, Rh and Ir, derived from measurements, the mean absolute error was 0.33 eV (29% of the mean size) in rev-vdW-DF2, 0.49 (43%) in r²SCAN+rVV10, 0.33 (29%) in optB88-vdW and 0.29 (25%) in RPBE. In rev-vdW-DF2, all of them were too strong. RPBE's error is mostly that of NH₃ and two alkanes, which it binds too weakly or not at all. In rev-vdW-DF2, 7 differences between them of over 0.2 eV (0.61 on average) were 25% off, and 100% had the right sign. So rev-vdW-DF2 missed our pass mark (0.2 eV and 25%, with differences under 50% off and 85% right in sign). Trends between faces are barely tested. No measured case had a halogen, a precursor or a large ligand, or was on Mo or a compound.", "That check is of clean faces. Among spectators only two values were checked, water's binding among O on Ru and CO's barrier to burning among O on Rh (with 0.44 of a layer, against the measured 0.5), and the mean absolute error was 0.18 eV (20% of the mean size) in rev-vdW-DF2, 0.33 (37%) in r²SCAN+rVV10, 0.18 (21%) in optB88-vdW and 0.27 (30%) in RPBE. These are too few for a pass.", "A lower arrangement may exist. A fragment that is no step's reactant has seldom had such a start.", "Of 161 random states and tops on covered faces, a search twice as long from another seed found one lower by over 0.1 eV for 29 (18%), by 1.12 eV at most, and only a higher one for 25. It found one for 1 of the 2 that had none.", "In 14 random cases with no spin in the narrower cells, VASP's r²SCAN+rVV10 gave the saddles' heights over their two ends within 0.008 eV of this program's on average (1.0% of their mean size), and 0.04 eV at worst."], "search": "The learned potential PET-MAD relaxed 56 starts, and then 32 changes to the lowest. Some were set aside, as it broke up (4 starts); it bonded to a spectator (2 starts). Another learned potential relaxed the lowest again. DFT relaxed 3 of the proposed structures.", "reaction": "3 CH4(g) → CCHC* + 5.5 H2(g)", "its_energy_eV": {"covered": {"rev-vdW-DF2": 3.84, "r²SCAN+rVV10": 4.27, "optB88-vdW": 4.01, "RPBE": 4.93, "range": "1.09 eV, 26% of their mean size (0.43 eV without RPBE)", "signs": "agree"}, "clean": {"rev-vdW-DF2": 3.27, "r²SCAN+rVV10": 3.6, "optB88-vdW": 3.42, "RPBE": 4.3}}, "rise_from_the_clean_face_eV": {"rev-vdW-DF2": 0.57, "r²SCAN+rVV10": 0.67, "optB88-vdW": 0.59, "RPBE": 0.62, "range": "0.10 eV, 16% of their mean size (0.10 eV without RPBE)", "signs": "agree"}, "in_rev-vdW-DF2": {"bonded": "C to 3 Ru (×2); C to 1 Ru", "bonded_on_the_clean_face": "C to 3 Ru (×2); C to 1 Ru", "bonds_to_the_slab_Å": {"C1–Ru(s)": [2.0, 2.05, 2.07], "C2–Ru(s)": [2.16], "C4–Ru(s)": [2.0, 2.05, 2.07]}, "own_bonds_Å": {"C1–C2": 1.45, "C2–H3": 1.09, "C2–C4": 1.45}, "bader_charge_e": -0.81, "bader_charges_e": {"C1": -0.42, "C2": -0.06, "H3": 0.09, "C4": -0.42}, "work_function_eV": {"the_layer_alone": 5.46, "with_it": 5.36}, "wavenumbers_cm-1": "327 333 493 506 534 542 662 815 1054 1125 1177 3043", "to_the_nearest_spectators_Å": ["C1–O(l) 2.76", "C4–O(l) 2.94", "C1–O(l) 2.94"], "structure_Å": "C1 0.00 0.00 1.31; C2 -0.98 -0.83 1.99; H3 -1.64 -0.45 2.78; C4 -1.20 -2.09 1.31; Ru(s) -1.37 -0.60 -0.12; Ru(s) 0.09 1.68 0.14; Ru(s) 1.44 -0.61 0.07; Ru(s) -2.62 -3.01 0.14; Ru(s) 0.05 -3.03 0.07; O(l) 1.55 -2.28 1.24; O(l) -4.14 -2.13 1.19; O(l) -1.43 2.56 1.19"}, "run_times": ["a search for a fragment's layers with the learned potential PET-MAD (82 atoms): 707 s on 16 vCPUs (AMD EPYC).", "anneals by molecular dynamics, and relaxations with a learned potential, and not DFT (68 atoms): 100 s on one shared H100.", "relaxations with a learned potential, and not DFT, 2 runs (68 to 72 atoms): 1 s each on one shared H100.", "rev-vdW-DF2 relaxation of a slab in our DFT code, 7 runs (68 to 72 atoms): 27 to 78 s each on 16 vCPUs (AMD EPYC).", "rev-vdW-DF2 single point on a slab in our DFT code, with a search for lower electronic states, 3 runs (68 to 72 atoms): 15 to 281 s each on 16 vCPUs (AMD EPYC).", "a search for a fragment's poses with the learned potential PET-MAD (68 atoms): 120 s on 16 vCPUs (AMD EPYC).", "a search for a fragment's poses among spectators with the learned potential PET-MAD (72 atoms): 150 s on 16 vCPUs (AMD EPYC).", "r²SCAN+rVV10 single point on a slab in our DFT code, with a search for lower electronic states, 2 runs (68 to 72 atoms): 116 to 140 s each on 16 vCPUs (AMD EPYC).", "optB88-vdW single point on a slab in our DFT code, with a search for lower electronic states, 2 runs (68 to 72 atoms): 42 to 49 s each on 16 vCPUs (AMD EPYC).", "RPBE single point on a slab in our DFT code, with a search for lower electronic states, 2 runs (68 to 72 atoms): 25 to 56 s each on 16 vCPUs (AMD EPYC, Intel Xeon).", "rev-vdW-DF2 force constants of an adsorbate by finite differences in our DFT code (72 atoms): 503 s on 16 vCPUs (Intel Xeon)."]}